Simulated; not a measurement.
{"formula": "Mg3Te2Se", "space_group": "Cc", "property": "point defect", "of": {"defect": "Al on Mg's site", "site": ["Mg", "4a", 0.0055, 0.239, 0.5225]}, "method": {"name": "r²SCAN+rVV10 supercell at one k-point, searched from several starting structures in PBEsol, corrected for its size, and set against HSE06's band edges", "program": "VASP 6.6.1, with our DFT code for the band edges and the permittivity, and pydefect 0.10.1 for the correction"}, "notes": ["The remaining notes are on the crystal's structure and ground state.", "The gap in r²SCAN+rVV10 is typically 20 to 30% too narrow, by our tests.", "With spin–orbit coupling a gap in r²SCAN+rVV10 is usually too narrow, so it needn't be nearer the real one than the gap without."], "caution": "Some of these results are doubtful; see the notes after them.", "values": {"host_band_gap_eV": 3.2, "stable_charges": null, "transition_levels": [{"charges": "+1/0", "above_valence_band_eV": null, "below_conduction_band_eV": null}, {"charges": "0/-1", "above_valence_band_eV": null, "below_conduction_band_eV": null}], "formation_energy_with_fermi_level_at_valence_band_top_eV": {"+1": -1.56, "0": null, "-1": 4.13}, "formation_energy_with_fermi_level_in_mid_gap_eV": 0.04, "growth_for_these_energies": {"favours_the_defect": "most", "chemical_potentials_from_elements_at_0_K_eV": {"Al": 0.0, "Mg": -1.14}, "in_equilibrium_with": ["the phases into which the crystal would decompose, in its place", "elemental Al", "solid MgTe from the Materials Project", "solid MgAl₂Te₄ (structure by analogy)"]}, "unpaired_electrons": {"+1": 0, "0": 1, "-1": 0}}, "structure": {"cell": {"a": 7.672, "b": 13.301, "c": 7.658, "beta": 109.33}, "sites": [["Mg", "4a", 0, 0.0735, 0], ["Mg", "4a", 0.0055, 0.239, 0.5225], ["Mg", "4a", 0.0302, 0.416, 0.023], ["Te", "4a", 0.3851, 0.0843, 0.1393], ["Te", "4a", 0.3874, 0.254, 0.6392], ["Se", "4a", 0.3868, 0.4202, 0.1406]], "relaxed_in": "r²SCAN+rVV10", "starting_structure": "a calculated one from the Alexandria database"}, "ground_state": {"method": "r²SCAN+rVV10", "program": "our DFT code", "energy_above_hull_meV_per_atom": 18, "magnetic_order": "none"}, "notes_on_the_results": {"notes": ["Charges from +1 to −1 were calculated, in a supercell of 48 atoms whose images lie 11.7 Å apart. There, at one mean-value k-point, away from Γ, VASP relaxed 14 defect structures with PBEsol, and then, with r²SCAN+rVV10, the best at each charge that the defect held. A relaxation stops, often at its first step in the second functional, once it is predicted to gain under 4 meV more in the first or 8 meV in the second, and that gain is counted. One that runs out of steps may have up to 50 meV left. The size correction (after Kumagai and Oba) uses a static permittivity of 7.1. Of three sites it is on the one that is lowest at a charge of +1, by 0.01 and 0.14 eV in PBEsol. Its other charges were started only there, and on another site its levels may differ.", "Aligned by the mean electrostatic potential, HSE06's valence-band top lies 0.29 eV below r²SCAN+rVV10's, and its conduction-band bottom 0.01 eV below r²SCAN+rVV10's, whose gap is 2.93 eV with the supercell's settings. These values leave out spin–orbit coupling, which narrows the ground state's gap by 0.19 eV. Unless it is said below, a deep level stays put while those edges move, so its depth changes by that edge's shift.", "The charges' crossing (+1/−1) lies 2.84 eV above the valence-band top.", "At a charge of +1, it has 1 Se at 2.46 Å and 3 Te at 2.64 Å, where Mg had 1 Se at 2.58 Å and 3 Te at 2.78 Å. At a charge of −1, it has 1 Se at 2.55 Å, 2 Te at 2.77 Å and 2 Mg at 2.98 Å, where Mg had 1 Se at 2.58 Å and 3 Te at 2.78 Å (of which 1 Te is now 4.20 Å away), and lies 1.6 Å off the site. At a charge of 0 the defect has the localised electron. 33% of its orbital is on one Al, with 17% on one Se and 35% in all on three Te nearby. The Al's bond to Se, of 2.46 Å, lengthens by 0.16 Å, and its 3 bonds to Te, of 2.64 Å, lengthen by 0.14 Å. The Al moves 0.20 Å relative to those neighbours.", "These energies put the crystal 18 meV per atom above its competing phases of other formulas, which is within the functional's error, so it is taken as level with them, which narrows the chemical potentials' range or fixes them.", "The following capture's numbers are only for information, and aren't settled, since the energy of one of its two charges isn't. At a charge of 0 the defect can capture a hole from the valence-band top, which frees 2.64 eV. The atoms then move, by 5.0 amu^½ Å in mass-weighted distance, and give 0.62 eV to phonons, so the emission peaks at 2.02 eV. Of that relaxation, 0.11 eV is the correction for the cell's size, mostly for the ions' polarisation beyond it. The motion and its forces are only those within the cell. By the forces that set off that motion, the phonons' mean energy is 21 meV, and so the Huang–Rhys factor is 30. That makes the band 0.27 eV wide at half its height in the cold, and 0.43 eV at 300 K. The two states' parabolas cross 1.6 eV up, which is the classical barrier to capture without light. Any error in HSE06's gap passes into these energies.", "At a charge of 0 the electron is loosely trapped. In our tests such ones came out up to 1.1 eV deeper than in HSE06, so that charge's energy and levels aren't settled.", "These numbers aren't settled, and are only for information. The charges that came out stable are +1, 0 and −1. With the Fermi level at the valence-band top, the formation energy came out at 1.08 eV at a charge of 0. A localised carrier's energy is from an orbital of the distorted cell without it, and moves with its band edge from r²SCAN to HSE06. Counted from the valence-band top, the runs put the level (+1/0) at 2.64 eV and the level (0/−1) at 3.05 eV.", "With the Fermi level less than 1.56 eV above the valence-band top its energy is below zero, so it would form until it had pushed the Fermi level back.", "Only the nearest neighbours are listed, so longer bonds may be left out. HSE06 often makes so wide a gap too narrow, by a few tenths of an eV or, in the widest, by over 2 eV, so levels may lie further from one edge or both than is given, and one just inside the true gap may be missed. The edges' error also passes into the formation energies of charged states, and of those with a shallow or localised carrier."], "on_the_method": {"known_error": "Twenty donors' levels were 0.15 eV from measured ones on average, but the seven deeper than 0.1 eV were 0.4 off and the worst 1.4; formation energies were 0.5 eV off for Schottky and Frenkel pairs, nearly all in halides, and a like calculation of neutral oxygen vacancies was 0.8 eV off."}}, "run_times": {"this_property": ["Our DFT code, r²SCAN single point, 2 runs (12 atoms): 9 s (3×3×3 k-mesh) and 24 s (5×5×5 k-mesh) on 4 vCPUs (AMD EPYC).", "Our DFT code, r²SCAN single point with band energies (12 atoms, 3×3×3 k-mesh, bands at 72 k-points): 13 s on 16 vCPUs (AMD EPYC).", "Our DFT code, r²SCAN single point with band energies (12 atoms, 3×3×3 k-mesh, bands at 13 k-points): 17 s on 4 vCPUs (AMD EPYC).", "Our DFT code, HSE06 single point with band energies (12 atoms, 20 k-points, bands at 2 k-points): 1.7 min on 16 vCPUs (AMD EPYC).", "Our DFT code, r²SCAN single point with band energies (12 atoms, 4×4×4 k-mesh, bands at 4 k-points): 24 s on 4 vCPUs (AMD EPYC).", "Our DFT code, r²SCAN DFPT Γ-point phonons, permittivity and Born charges with their ground state (12 atoms, 3×3×3 k-mesh, further k-points of its own for the field's response): 80 s on 16 vCPUs (AMD EPYC).", "pydefect, finite-size charge corrections, 19 runs: 2 to 3 s each on 4 vCPUs (AMD EPYC), summing to 46 s.", "Its runs, timed or not, include those on the perfect crystal, and any on an element, but not those behind its hull of competing phases."]}}